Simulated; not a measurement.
{"formula": "LaCo5Zn7", "space_group": "Imm2", "property": "magnetocrystalline anisotropy and orbital moments", "method": {"name": "r²SCAN with spin–orbit coupling, in the projected form, by second variation, summed by tetrahedra, without the spins' canting", "program": "dft", "known_error": "On 20 ferromagnetic metals in our tests, given their measured structures and orders, it had the measured easy direction for 16 and the anisotropy constant within a factor of two for 10, but another order can reverse its sign. r²SCAN has no unique form for spins that can tilt. On 60 random magnets with small cells, in the DFT code but with smearing, older PAW data and coarser k-meshes, the spin–orbit part in its multicollinear form, which we trust less, differed from the projected form's by a median of 21%, and had the other sign for 6."}, "notes": ["The anisotropy field is 2K/M, the magnetic hardness is √(K/μ₀M²), and the bound on the energy product is for a coercivity as large as that field.", "The anisotropy is for 0 K, and includes the dipolar energy. We haven't tested the orbital moments against measurements.", "An element's sites are numbered as they come in the structure.", "The remaining notes are on the crystal's structure and ground state.", "r²SCAN puts the magnetic metals Cr, Fe and Co too low in energy beside many of their compounds, so one that has been made can seem unstable, most of all where that element is among its competing phases.", "r²SCAN can give a metal moments that are too large, or that the real one lacks, and can choose the wrong order."], "caution": "The crystal's structure or ground state is in some doubt; see the notes after the results.", "structure": {"cell": {"a": 4.87, "b": 8.678, "c": 8.778}, "sites": [["La", "2a", 0, 0, 0], ["Co", "2b", 0, 0.5, 0.2672], ["Co", "8e", 0.2493, 0.2448, 0.7642], ["Zn", "2a", 0, 0, 0.3488], ["Zn", "2a", 0, 0, 0.6599], ["Zn", "2b", 0, 0.5, 0.7427], ["Zn", "4d", 0, 0.2728, 0.512], ["Zn", "4d", 0, 0.35, 0.0143]], "relaxed_in": "r²SCAN", "starting_structure": "a calculated one from the Alexandria database"}, "values": {"anisotropy_constant_MJ_per_m3": 0.77, "anisotropy_energy_meV_per_magnetic_atom": 0.18, "easy_axis": "c", "hard_axis": "b", "direction_is_clear_of_the_k_point_error": true, "anisotropy_field_T": 4.3, "magnetic_hardness_parameter": 2.18, "bound_on_the_energy_product_kJ_per_m3": 40, "spin_magnetisation_T": 0.45, "orbital_moments_μB": {"spins along c": {"La": -0.005, "Co1": 0.096, "Co2": 0.086, "Zn1": -0.003, "Zn2": -0.004, "Zn4": 0.0, "Zn5": 0.001}, "spins along a": {"La": -0.005, "Co1": 0.072, "Co2": 0.076, "Zn1": -0.003, "Zn2": -0.003, "Zn4": -0.002, "Zn5": -0.003}}}, "ground_state": {"method": "r²SCAN", "program": "dft", "energy_above_hull_meV_per_atom": 71, "magnetic_order": "ferromagnetic", "kind_of_order_is_decided_in_this_method": false}, "notes_on_the_results": {"notes": ["Spin–orbit coupling is added to the collinear state by second variation. In r²SCAN the spin moments within atomic spheres are La −0.09, Co1 1.81, Co2 1.61, Zn1 −0.04, Zn2 −0.05, Zn3 −0.03, Zn5 −0.03 μB.", "The easiest direction is c. Spins along a cost 0.178 meV per magnetic atom more, and along b, the hardest, 0.199. The barrier between the first two is K = 0.77 MJ/m³, to within about 0.04 from the k-points and how they are summed.", "In meV per magnetic atom, the energy along a less that along c is made of +0.184 from spin–orbit coupling in second variation with smearing, +0.019 from removing the smearing and −0.024 from the dipolar fields between the atoms (without a sample's shape). Half the change in each element's spin–orbit energy is La +0.000, Co +0.206, Zn −0.027. That splits what two elements cause together equally between them, and would add up to the first part if second order were exact.", "Orbital moments are means over a site's atoms, projected on orthogonalised (Löwdin) atomic orbitals, in second variation, and positive where parallel to the atom's spin.", "The dipolar part is summed over the spin density of the run without spin–orbit coupling. It leaves out each atom's field on itself, taking an atom to be all the points that lie nearest to it.", "In its projected form, r²SCAN sees the spin density only along the direction that is being tested, so a tilt of the spins away from that direction has no exchange field. Symmetry lets the spins cant when they lie along some of these directions. The projected form leaves out the energy of that canting, which can exceed the whole anisotropy, and reverse its sign.", "The finest k-mesh has 8,748 points. The directions' energies are summed on it by tetrahedra, which have no smearing but converge more slowly with the k-mesh. The density, the spin and orbital moments and the elements' shares have a Gaussian smearing of 0.1 eV. The PAW data and the cutoff, of 561 eV, are the defaults of the DFT code.", "The remaining notes are on the crystal's structure and ground state.", "The magnetic order is undecided, since the lowest states are too close to rank with confidence."]}, "run_times": {"this_property": ["r²SCAN single point (13 atoms, 324 k-points, spin-polarised): 56 s on 8 vCPUs (Intel Xeon).", "NumPy and SciPy, dipolar sum over the spin density: 6 s on 8 vCPUs (Intel Xeon).", "r²SCAN single point with force-theorem magnetic anisotropy, continued from the converged state, 2 runs (13 atoms, 324 k-points, spin-polarised): 7.4 min (2,592-point k-mesh for the non-self-consistent bands) and 19 min (8,748-point k-mesh for the non-self-consistent bands) on 8 vCPUs (Intel Xeon).", "Together these used 3.7 vCPU-hours."]}}